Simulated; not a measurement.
{"material": "amorphous Zn₈₀Si₂₀ oxide", "family": "amorphous oxide semiconductors", "design": {"base": "Zn", "second": "Si", "second_percent": 20, "third": null, "third_percent": 0, "fourth": null, "fourth_percent": 0}, "nominal_atomic_percent": {"O": 54.55, "Si": 9.09, "Zn": 36.36}, "method": "One cell of this glass, which learned potentials quenched from the melt and DFT then relaxed. One cell's values scatter about the glass's. Springs kept the hot anions from pairing. So fast a quench leaves more disorder than a real glass has, and the composition may really crystallise or unmix. VASP then calculated the cells in r²SCAN+rVV10 at one k-point, without spin. A learned potential proposes how the ions follow a strain or a field, and directions in which it slides are pinned. That can leave one cell's modulus a fifth too high. The moduli are Voigt's averages, an upper bound. Neighbours are counted within 1.32 times the cation's usual distance to its three nearest anions, and their means are over the cations. The mean bond length averages each kind of bond's median. The formation energy is from the elements' crystals and molecules, with no correction. The electrons' responses are plain r²SCAN's. The spectrum is of independent electrons on a finer mesh, with the empty bands raised by HSE06's shift. Tauc's line is fitted where α is 30,000 to 200,000 per cm, and no gap is given where it ends well below the cells' lowest transitions. The index is at 633 nm, from ε∞ in a finite field, with that spectrum's dispersion.", "check_against_measurements": {"summary": "Against measurements on dense films and bulk glasses of oxides and oxynitrides, this method's mean error, and its root-mean-square error in a change, were: density 1% low and 5% (45 cases); Young's modulus 18% low and 21% (29 cases); index 1% high and 3% (34 cases); dielectric constant κ 3% low and 37% (76 cases); Tauc gap 13% low and 23% (31 cases, and 1 with no value). Over amorphous materials of all sorts, they were 1% high and 2% for 50 bond lengths, and 1% high and 13% for 53 coordination numbers. No formation energy or thermal conductivity was compared.", "properties": {"density": {"bar": "met", "least_change_taken_as_resolved": "12%"}, "Young's modulus": {"bar": "missed, with an error in a change of 21% (23% among films), against a bar of 11% and 64% for predicting no change", "least_change_taken_as_resolved": "26%"}, "refractive index": {"bar": "missed, with an error in a change of 4.1% among films, against a bar of 3.5% and 19% for predicting no change", "least_change_taken_as_resolved": "7%"}, "dielectric constant κ": {"bar": "missed, with an error in a change of 37% (45% among films), against a bar of 15% and 90% for predicting no change", "least_change_taken_as_resolved": "57%"}, "mean bond length": {"bar": "missed, with an error in a change of 2.7% among films, against a bar of 2% and 22% for predicting no change", "least_change_taken_as_resolved": "4%"}, "mean coordination number": {"bar": "missed, with an error in a change of 13% (15% among films), against a bar of 10% and 69% for predicting no change", "least_change_taken_as_resolved": "17%"}}}, "atoms_in_the_cell": {"O": 54, "Si": 9, "Zn": 36}, "density_g_per_cm3": 4.868, "youngs_modulus_gpa": 82.123, "mean_coordination": 4.022, "mean_bond_length_angstrom": 1.906, "formation_energy_ev_per_atom": -1.953, "bulk_modulus_gpa": 91.41, "shear_modulus_gpa": 30.41, "failures": [], "structure_from_the_learned_potential": {"cubic_cell_side_angstrom": 10.657, "positions_angstrom": {"O": [[2.488, 2.968, 1.825], [8.584, 7.146, 7.836], [5.122, 4.35, 6.501], [4.927, 4.932, 9.027], [10.555, 2.639, 6.022], [7.036, 10.137, 7.211], [6.221, 8.023, 3.3], [6.27, 4.896, 3.501], [6.45, 6.618, 0.479], [9.361, 6.857, 2.593], [8.705, 1.317, 0.523], [3.666, 8.844, 2.968], [5.732, 7.155, 6.126], [2.907, 9.059, 10.599], [7.229, 2.378, 3.28], [1.678, 6.228, 3.419], [0.389, 9.031, 6.882], [8.508, 4.416, 1.713], [9.147, 0.886, 8.099], [0.341, 9.145, 9.621], [4.313, 1.009, 1.695], [0.526, 9.45, 3.85], [8.759, 0.394, 5.432], [4.589, 2.898, 3.499], [1.011, 0.09, 0.972], [8.242, 8.49, 10.375], [8.175, 5.017, 6.134], [6.184, 9.455, 0.757], [7.7, 3.938, 9.201], [0.384, 3.254, 9.956], [1.591, 1.037, 8.111], [0.047, 5.861, 9.202], [2.623, 1.212, 3.871], [3.454, 9.474, 5.58], [1.061, 8.054, 1.239], [3.954, 6.109, 1.678], [3.948, 10.346, 8.315], [0.591, 6.014, 5.878], [6.252, 1.587, 9.29], [5.835, 3.552, 1.223], [8.537, 10.027, 2.703], [0.255, 5.137, 1.219], [2.128, 4.14, 7.593], [5.645, 10.546, 4.259], [2.983, 7.195, 7.762], [10.552, 1.963, 2.691], [8.588, 8.122, 5.232], [5.762, 8.308, 9.139], [3.556, 2.08, 9.493], [3.811, 1.807, 6.811], [10.278, 4.686, 3.753], [7.329, 2.172, 6.681], [2.025, 3.968, 4.686], [2.293, 5.07, 10.454]], "Si": [[1.315, 9.317, 0.247], [9.696, 5.306, 2.328], [0.685, 4.831, 10.307], [3.21, 1.124, 8.207], [6.025, 3.409, 2.874], [6.651, 8.153, 10.517], [1.017, 5.224, 4.515], [3.473, 1.988, 2.692], [8.06, 0.716, 6.869]], "Zn": [[5.081, 1.9, 0.147], [8.229, 5.337, 8.129], [8.232, 2.023, 9.505], [4.364, 0.611, 5.438], [0.109, 10.429, 8.179], [5.679, 6.456, 2.508], [2.405, 4.924, 1.965], [3.226, 3.928, 9.161], [7.209, 4.662, 0.269], [9.968, 9.504, 5.387], [9.411, 6.602, 6.015], [7.429, 0.484, 3.956], [6.028, 3.188, 7.911], [5.161, 9.912, 2.357], [3.759, 8.5, 9.012], [0.717, 2.766, 7.758], [2.402, 9.872, 3.922], [0.911, 2.067, 0.86], [8.094, 8.196, 3.347], [6.386, 5.382, 5.386], [8.809, 3.251, 5.893], [4.995, 8.517, 4.74], [3.029, 7.803, 1.552], [10.385, 0.023, 2.537], [2.193, 8.664, 6.677], [4.674, 6.126, 7.445], [5.868, 10.41, 8.735], [4.623, 5.658, 0.013], [8.113, 10.2, 0.789], [8.774, 2.461, 2.057], [0.844, 2.327, 4.355], [3.371, 3.643, 6.073], [0.438, 7.726, 2.996], [1.44, 5.96, 7.708], [9.716, 7.748, 9.282], [7.248, 8.224, 6.774]]}}, "structure_relaxed_by_dft": {"cubic_cell_side_angstrom": 10.579, "positions_angstrom": {"O": [[2.484, 2.934, 1.79], [8.511, 7.121, 7.779], [5.09, 4.329, 6.427], [4.918, 4.851, 8.963], [10.472, 2.635, 5.973], [6.961, 10.087, 7.158], [6.155, 8.034, 3.192], [6.256, 4.886, 3.47], [6.393, 6.558, 0.466], [9.264, 6.819, 2.555], [8.723, 1.304, 0.5], [3.615, 8.753, 2.985], [5.668, 7.117, 6.048], [2.929, 8.951, 10.554], [7.188, 2.375, 3.275], [1.654, 6.212, 3.408], [0.33, 8.883, 6.849], [8.434, 4.378, 1.674], [9.081, 0.893, 8.03], [0.375, 9.085, 9.54], [4.296, 0.972, 1.721], [0.513, 9.408, 3.841], [8.696, 0.434, 5.376], [4.553, 2.895, 3.5], [1.051, 0.086, 0.98], [8.208, 8.41, 10.302], [8.142, 5.0, 6.076], [6.111, 9.414, 0.652], [7.664, 3.909, 9.117], [0.38, 3.222, 9.857], [1.572, 1.011, 8.013], [0.013, 5.812, 9.13], [2.589, 1.22, 3.877], [3.416, 9.425, 5.585], [1.024, 7.971, 1.22], [3.926, 6.02, 1.701], [3.927, 10.246, 8.279], [0.585, 5.979, 5.858], [6.213, 1.583, 9.249], [5.777, 3.525, 1.213], [8.467, 9.976, 2.652], [0.264, 5.084, 1.225], [2.114, 4.093, 7.519], [5.597, 10.464, 4.25], [2.961, 7.119, 7.712], [10.492, 1.971, 2.664], [8.485, 8.091, 5.182], [5.752, 8.186, 8.997], [3.48, 2.028, 9.487], [3.831, 1.813, 6.815], [10.175, 4.662, 3.741], [7.246, 2.185, 6.622], [2.025, 3.95, 4.621], [2.287, 5.052, 10.351]], "Si": [[1.337, 9.238, 0.25], [9.607, 5.269, 2.308], [0.68, 4.797, 10.231], [3.183, 1.097, 8.172], [5.983, 3.4, 2.862], [6.613, 8.073, 10.397], [0.997, 5.194, 4.495], [3.449, 1.967, 2.694], [7.983, 0.737, 6.81]], "Zn": [[5.041, 1.869, 0.173], [8.204, 5.303, 8.056], [8.196, 2.029, 9.433], [4.382, 0.597, 5.476], [0.094, 10.345, 8.103], [5.665, 6.419, 2.466], [2.382, 4.863, 2.003], [3.203, 3.867, 9.075], [7.145, 4.638, 0.238], [9.874, 9.461, 5.356], [9.348, 6.605, 5.972], [7.36, 0.483, 3.914], [5.969, 3.18, 7.868], [5.132, 9.785, 2.329], [3.748, 8.404, 8.95], [0.679, 2.747, 7.712], [2.384, 9.824, 3.929], [0.913, 2.039, 0.826], [8.022, 8.159, 3.307], [6.361, 5.364, 5.341], [8.72, 3.226, 5.772], [4.931, 8.438, 4.7], [2.983, 7.691, 1.586], [10.31, 0.037, 2.504], [2.148, 8.585, 6.636], [4.638, 6.067, 7.378], [5.837, 10.328, 8.725], [4.549, 5.562, 0.025], [8.063, 10.134, 0.74], [8.717, 2.44, 2.041], [0.844, 2.291, 4.336], [3.36, 3.609, 5.992], [0.404, 7.698, 2.988], [1.427, 5.904, 7.66], [9.681, 7.686, 9.207], [7.161, 8.181, 6.746]]}}, "run_times": ["melt and quench on the learned potential PET-MAD-S 1.6, 6 runs (99 atoms): 2,000 to 5,266 s each on 16 vCPUs (Intel Xeon).", "r²SCAN+rVV10 relaxation in VASP, 6 runs (99 atoms): 497 to 4,090 s each on 16 vCPUs (AMD EPYC, Intel Xeon).", "r²SCAN response to a field in VASP, 4 runs (99 atoms): 2,263 to 4,457 s each on 16 vCPUs (AMD EPYC).", "r²SCAN response to a field in VASP (again, by damped steps, as the Born charges had missed their sum rule), 2 runs (99 atoms): 2,254 to 3,491 s each on 16 vCPUs (AMD EPYC).", "r²SCAN+rVV10 force constants in VASP, 4 runs (99 atoms): 908 to 1,590 s each on 16 vCPUs (AMD EPYC, Intel Xeon).", "r²SCAN+rVV10 elastic constants in VASP, 6 runs (99 atoms): 1,784 to 2,452 s each on 16 vCPUs (AMD EPYC, Intel Xeon).", "HSE06 levels in VASP, 4 runs (99 atoms): 185 to 261 s each on 16 vCPUs (Intel Xeon).", "r²SCAN optical spectrum in VASP, 4 runs (99 atoms): 1,143 to 1,778 s each on 16 vCPUs (AMD EPYC, Intel Xeon)."]}